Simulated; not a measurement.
{"formula": "Sc3MgRh", "space_group": "C2/m", "property": "plasma frequency and Fermi velocity", "method": {"name": "r²SCAN", "program": "The DFT code and BoltzTraP2 26.3.1", "known_error": "In our tests on 28 metals, its plasma frequencies missed the measured ones by 13% in the median and were mostly too high, most of all in the magnets Fe and FeSn, at 1.7 and 2.6 times the measured."}, "notes": ["BoltzTraP2 interpolated the bands from 2269 irreducible k-points. The sums over the Fermi surface are at 300 K, without spin–orbit coupling. The plasma frequency is Drude's, unscreened. All electrons are taken to have one mean free path λ, which isn't calculated. Correlations that make electrons heavier are left out.", "These are the figures of the magnetic order that is given, and can change much with that order.", "The remaining notes are on the crystal's structure and ground state.", "r²SCAN can give a metal moments that are too large, or that the real one lacks, and can choose the wrong order."], "caution": "The crystal's structure or ground state is in some doubt; see the notes after the results.", "values": {"plasma_frequency_eV": 2.88, "rms_fermi_velocity_1e5_m_per_s": 3.2, "resistivity_times_mean_free_path_1e-16_ohm_m2": 20.4, "lowest_plasma_frequency_eV": 2.39, "highest_plasma_frequency_eV": 3.58, "resistivity_times_mean_free_path_along_best_axis_1e-16_ohm_m2": 14.4, "resistivity_times_mean_free_path_along_worst_axis_1e-16_ohm_m2": 26.8, "spin_polarisation_of_current_percent": 1}, "structure": {"cell": {"a": 17.554, "b": 3.337, "c": 7.35, "beta": 102.45}, "sites": [["Sc", "4i", 0.0015, 0, 0.2084], ["Sc", "4i", 0.183, 0, 0.879], ["Sc", "4i", 0.1925, 0, 0.313], ["Mg", "4i", 0.4023, 0, 0.4541], ["Rh", "4i", 0.4042, 0, 0.9434]], "relaxed_in": "r²SCAN", "starting_structure": "a calculated one from the Alexandria database"}, "ground_state": {"method": "r²SCAN", "program": "dft", "energy_above_hull_meV_per_atom": 40, "magnetic_order": "ferromagnetic", "kind_of_order_is_decided_in_this_method": false}, "notes_on_the_results": {"notes": ["The plasma frequency is 3.58 eV along b, 2.51 at 17° from c and 2.39 at 17° from the normal to the bc plane, with a root mean square of 2.88.", "The resistivity times λ is 14.4 × 10⁻¹⁶ Ω m² along b, 24.6 at 13° from c and 26.8 at 13° from the normal to the bc plane, with a harmonic mean of 20.4.", "The mean plasma frequency is 2.04 eV for the majority spin and 2.03 eV for the minority spin, which add in squares. In these sums the two spins have 0.41 and 0.24 states per eV and atom, with root-mean-square velocities of 2.87 and 3.69 × 10⁵ m/s. With one relaxation time, the current's spin polarisation is 1%, in favour of the majority spin.", "The remaining notes are on the crystal's structure and ground state.", "The magnetic order is undecided, since the lowest states are too close to rank with confidence."]}, "run_times": {"this_property": ["r²SCAN single point with band energies, 10 runs (10 atoms, 480 k-points, spin-polarised): from 36 s (bands at 413 k-points) to 77 s (bands at 320 k-points) on 16 vCPUs (Intel Xeon), summing to 9.0 min.", "BoltzTraP2, band interpolation and Boltzmann transport, 4 runs (10 atoms, 17 bands): from 4 s (112 irreducible k-points) to 31 s (2,269 irreducible k-points) on 4 vCPUs (Intel Xeon), summing to 47 s.", "Together these used 2.5 vCPU-hours."]}}